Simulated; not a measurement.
{"formula": "CuSO4", "space_group": "Pnma", "property": "band gap and magnetic moments under pressure", "method": {"name": "r²SCAN, from cells of slightly less and more volume with the shape and atoms relaxed, at 0 K", "program": "dft", "known_error": "In our tests of r²SCAN on nine mostly stiff crystals without moments, the gap's dE/d ln V was on average 1.0 eV from the measured one and its dE/dP 7 meV per GPa, though a soft crystal's error per GPa can be many times that, and those tests say nothing of a magnet's slopes."}, "notes": ["The remaining notes are on the crystal's structure and ground state.", "r²SCAN can choose the wrong magnetic order, or give one to a crystal that really has none."], "caution": "Some of these results are doubtful; see the notes after them.", "values": {"gap_slope_with_pressure_meV_per_GPa": -19.0, "gap_slope_with_log_volume_eV": 1.25, "least_direct_gap_slope_with_log_volume_eV": 0.68, "log_moment_slope_with_log_volume": -0.11, "hydrostatic_bulk_modulus_GPa": 65.7}, "structure": {"cell": {"a": 8.386, "b": 6.665, "c": 4.877}, "sites": [["Cu", "4a", 0, 0, 0], ["S", "4c", 0.1837, 0.25, 0.4471], ["O", "4c", 0.1305, 0.25, 0.7305], ["O", "4c", 0.3661, 0.25, 0.4333], ["O", "8d", 0.1334, 0.0652, 0.3059]], "relaxed_in": "r²SCAN", "starting_structure": "a measured one from the Crystallography Open Database"}, "ground_state": {"method": "r²SCAN", "program": "dft", "energy_above_hull_meV_per_atom": 0, "band_gap_eV": 1.15, "magnetic_order": "antiferromagnetic"}, "notes_on_the_results": {"notes": ["With 2% less and more volume (steps of 0.02 in ln V), and the shape and atoms relaxed, in the same magnetic order, the pressure changes by +1.40 and −1.23 GPa, which is a bulk modulus of 65.7 GPa. Each 1% of volume changes a by 0.05%, b by 0.43% and c by 0.52%.", "The r²SCAN gap changes by −22 meV when squeezed and by +28 meV when stretched, so dE/d ln V is 1.25 eV and dE/dP is −19.0 meV per GPa.", "The least direct gap changes by −12 meV when squeezed and by +15 meV when stretched, so its dE/d ln V is 0.68 eV and its dE/dP is −10.3 meV per GPa.", "The integral of the spin density's size, which is 0.16 μB per atom, changes by +0.20% when squeezed and by −0.23% when stretched, so d ln m/d ln V is −0.11.", "A slope of under 1 eV in the volume is within the method's error, so even its sign is unsure.", "The remaining notes are on the crystal's structure and ground state.", "Without a U, the gap in r²SCAN of a compound with moments on an open d shell can be several times too narrow."]}, "run_times": {"this_property": ["r²SCAN relaxation in a fixed cell, 6 runs (24 atoms, 144 k-points, spin-polarised): from 22 s (1 step) to 71 s (6 steps) on 16 vCPUs (AMD EPYC), summing to 4.5 min.", "r²SCAN single point with band energies, 3 runs (24 atoms, 144 k-points, spin-polarised): from 28 s (bands at 61 k-points) to 32 s (bands at 60 k-points) on 16 vCPUs (AMD EPYC), summing to 90 s.", "Together these used 97 vCPU-minutes."]}}